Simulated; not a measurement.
{"formula": "FrEuMo2O8", "space_group": "P-3m1", "property": "band gap", "method": {"name": "HSE06, without phonons or spin–orbit coupling", "program": "dft", "known_error": "We have no test on trivalent europium, whose empty 4f level may set the gap, and in our tests on three chalcogenides of divalent europium, whose gaps start from 4f levels, HSE06 was 1 to 1.5 eV narrower than the measured gap."}, "notes": ["The least direct gap is taken within one spin.", "Spin–orbit coupling, which is left out, splits a partly filled f shell, and may change this gap markedly.", "The remaining notes are on the crystal's structure and ground state.", "Nearly all the compounds of Fr from which the hull is built are copies of like elements' compounds, so a missing competing phase is likelier than usual.", "r²SCAN puts Eu's filled 4f levels too high, which narrows the gap of a compound of divalent Eu or closes it, and its volume can be 5% too small. It also binds trivalent Eu too weakly, by about 0.6 eV for each Eu atom beyond its usual error, in our test against measurement.", "r²SCAN+U can choose the wrong magnetic order, or give one to a crystal that really has none."], "caution": "The crystal's structure or ground state is in some doubt; see the notes after the results.", "values": {"band_gap_eV": 3.8, "gap_type": "indirect, but nearly direct", "valence_top_at": "M", "conduction_bottom_at": "Γ", "least_direct_gap_eV": 3.81, "least_direct_gap_at": "Γ", "band_gap_with_spin_orbit_eV": null, "sizes_of_the_largest_moments_within_atomic_spheres_μB": {"Eu": 5.88}}, "structure": {"cell": {"a": 6.07, "c": 8.462}, "sites": [["Fr", "1a", 0, 0, 0], ["Eu", "1b", 0, 0, 0.5], ["Mo", "2d", "1/3", "2/3", 0.2667], ["O", "2d", "1/3", "2/3", 0.0632], ["O", "6i", 0.1728, 0.8272, 0.3341]], "relaxed_in": "r²SCAN+U (U = 2.7 eV on Mo)", "starting_structure": "a guess, made by putting other elements into another crystal's structure, with its cell estimated from like compounds, by learned potentials and a fit to DFT's volumes"}, "ground_state": {"method": "r²SCAN+U", "program": "dft", "energy_above_hull_meV_per_atom": 29, "band_gap_eV": 0.75, "band_gap_with_spin_orbit_eV": 0.68, "magnetic_order": "ferromagnetic", "kind_of_order_is_decided_in_this_method": false}, "notes_on_the_results": {"notes": ["Both edges belong to the majority spin.", "HSE06 with spin–orbit coupling isn't set up here for magnets. The change that the coupling makes in r²SCAN+U would leave a gap of 3.73 eV, but what it does to this partly filled shell there needn't hold in HSE06.", "The remaining notes are on the crystal's structure and ground state.", "The crystal lies 29 meV per atom above another structure of this formula, one built by analogy with a form of CsEuMo₂O₈, in space group Pccm.", "Its Eu has a moment of about 6 μB, which marks it as trivalent, or nearly so. The real trivalent ion has no moment in its ground state, since its orbital moment, which is left out here, cancels its spin. r²SCAN+U also puts its one empty majority-spin 4f level at or just above the Fermi level, which closes any real gap or makes it far too narrow.", "The magnetic order is undecided, since the lowest states are too close to rank with confidence.", "The gap depends on the order: in r²SCAN+U and on the same k-points, another state, with opposed spins and no net moment, has a gap that is 0.07 eV wider.", "A distortion to a lower symmetry strains the crystal by up to 1.1% and shifts atoms by up to 0.06 Å, which is averaged out in the structure that is given."]}, "run_times": {"this_property": ["HSE06 single point with band energies (12 atoms, 36 k-points, bands at 5 k-points, spin-polarised): 58 s on 32 vCPUs (Intel Xeon)."]}}